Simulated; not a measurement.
{"formula": "BaHf(PO4)2", "space_group": "P-3m1", "property": "point defect", "of": {"defect": "interstitial Ba"}, "method": {"name": "r²SCAN supercell at one k-point, searched from several starting structures in PBEsol, corrected for its size, and set against HSE06's band edges", "program": "VASP 6.6.1, with our DFT code for the band edges and the permittivity, and pydefect 0.10.1 for the correction"}, "notes": ["Charges from +2 to 0 were calculated, in a supercell of 96 atoms whose images lie 10.5 Å apart. There, at one mean-value k-point, away from Γ, VASP relaxed six defect structures with PBEsol, and then, with r²SCAN, the best at each charge that the defect held. A relaxation stops, often at its first step in the second functional, once it is predicted to gain under 4 meV more in the first or 8 meV in the second, and that gain is counted. One that runs out of steps may have up to 50 meV left. The size correction (after Kumagai and Oba) uses a static permittivity of 8.9 to 13.9 by axis.", "The band edges are HSE06's, by our DFT code, 6.3 eV apart. Aligned by the mean electrostatic potential, HSE06's valence-band top lies 0.80 eV below r²SCAN's, and its conduction-band bottom 0.38 eV above r²SCAN's, whose gap is 5.08 eV with the supercell's settings. These values leave out spin–orbit coupling, which narrows the ground state's gap by 0.02 eV. Unless it is said below, a deep level stays put while those edges move, so its depth changes by that edge's shift.", "Only its likeliest places were calculated, so a lower one may have been missed. Only the nearest neighbours are listed, so longer bonds may be left out.", "The remaining notes are on the crystal's structure and ground state.", "The gap in r²SCAN is typically 20 to 30% too narrow, by our tests."], "caution": "Some of these results are doubtful; see the notes after them.", "structure": {"cell": {"a": 5.263, "c": 7.517}, "sites": [["Ba", "1a", 0, 0, 0], ["Hf", "1b", 0, 0, 0.5], ["P", "2d", "1/3", "2/3", 0.256], ["O", "2d", "1/3", "2/3", 0.0559], ["O", "6i", 0.1752, 0.8248, 0.3292]], "relaxed_in": "r²SCAN", "starting_structure": "a calculated one from the Materials Cloud three-dimensional crystals database, as copied in the data set Massive Atomic Diversity"}, "values": {"stable_charges": null, "transition_levels": null}, "ground_state": {"method": "r²SCAN", "program": "our DFT code", "energy_above_hull_meV_per_atom": 8, "magnetic_order": "none"}, "notes_on_the_results": {"notes": ["The defect's levels aren't settled, since the perfect crystal itself gains by the distortion that the defect sets off.", "What follows is what came out all the same, and none of it is settled. Started from the distortion around one of the defect's states, the perfect supercell falls by 0.17 eV in PBEsol, and each state's energy may hold a gain of that kind. As the Fermi level rises through the gap, the defect's charge goes from +2 to +1, then 0. (+2/+1) lies 5.05 eV above the valence-band top and 1.22 eV below the conduction-band bottom: its electron traps itself on a single Hf (one with 6 O neighbours). That comes from the closed shell's own orbital, counted from the band edge, which avoids the self-interaction that spreads such a carrier. This level moves with that edge, so HSE06's shift is no part of its depth. (+1/0) isn't settled: at a charge of 0, a further electron may well be held like the one before it, but this method can't show by how much. It isn't known whether the defect can turn negative.", "At a charge of +2, it has 9 O at 2.51 to 2.98 Å and 1 P at 3.03 Å. At a charge of +1 the defect has the trapped electron. 75% of its orbital is on one Hf, with 9% on one Ba nearby. The Hf's 6 bonds to O, of 1.99 to 2.14 Å, lengthen by between 0.04 and 0.12 Å.", "Formation energy, not settled: 0.82 eV with the Fermi level in mid-gap (−5.45 eV at the valence-band top and 5.79 eV or less at the conduction-band bottom), under the conditions of growth that favour the defect most, with a chemical potential, counted from the element at 0 K, of −3.99 eV for Ba, in equilibrium with elemental P, solid Ba₃(PO₄)₂ from the Materials Project and solid HfO₂ from the Materials Project. Under the conditions that favour it least, it costs 3.03 eV more. Where the energy is below zero, the defect would form until it had moved the Fermi level.", "At a charge of +1 the defect can capture a hole from the valence-band top, which frees 5.05 eV. Its luminescence isn't settled, since its levels aren't, so these numbers are only for information. The atoms then move, by 7.3 amu^½ Å in mass-weighted distance, and give 1.49 eV to phonons, so the emission peaks at 3.56 eV. Of that relaxation, 0.46 eV is the correction for the cell's size, mostly for the ions' polarisation beyond it. The motion and its forces are only those within the cell. By the forces that set off that motion, the phonons' mean energy is 73 meV, and so the Huang–Rhys factor is 20. That makes the band 0.78 eV wide at half its height in the cold, and 0.82 eV at 300 K. The two states' parabolas cross 2.1 eV up, which is the classical barrier to capture without light. Any error in HSE06's gap passes into these energies.", "These further numbers aren't settled. A state at a charge of 0 isn't counted, since this method can't put a further, loosely held electron on the same footing as the trapped first one. If it is counted, then by r²SCAN's own states, at +2, +1 and 0, without the trapped one, (+1/0) lies 0.78 eV inside the conduction band. A carrier in a wide orbital is counted from its band edge there, and moves with it from r²SCAN to HSE06. The energy of so spread an electron depends on the cell. At its one k-point, the perfect crystal's lowest empty level lies 0.35 eV above the conduction-band bottom.", "The remaining notes are on the crystal's structure and ground state.", "The crystal lies 8 meV per atom above another structure of this formula, one from the Materials Project in space group C2/m."], "on_the_method": {"known_error": "This sort of defect wasn't checked systematically, but donors' levels deeper than 0.1 eV were 0.4 eV from measured ones on average, and anion vacancies' 0.6 eV; formation energies were 0.5 eV off for Schottky and Frenkel pairs, nearly all in halides, and a like calculation of neutral oxygen vacancies was 0.8 eV off."}}, "run_times": {"this_property": ["Our DFT code, r²SCAN single point (12 atoms, 75 k-points): 4 s on 4 vCPUs (AMD EPYC).", "Our DFT code, HSE06 single point with band energies (12 atoms, 36 k-points, bands at 1 k-point): 23 s on 16 vCPUs (AMD EPYC).", "Our DFT code, r²SCAN single point with band energies (12 atoms, 144 k-points, bands at 4 k-points): 5 s on 4 vCPUs (AMD EPYC).", "Our DFT code, r²SCAN DFPT Γ-point phonons, permittivity and Born charges with their ground state (12 atoms, 75 k-points, further k-points of its own for the field's response): 17 s on 16 vCPUs (AMD EPYC).", "pydefect, finite-size charge corrections, 15 runs: 2 to 7 s each on 4 vCPUs, summing to 45 s.", "Its runs, timed or not, include those on the perfect crystal, and any on an element, but not those behind its hull of competing phases."]}}